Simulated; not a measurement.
{"formula": "ScNb2Ru3", "space_group": "P4/mmm", "property": "Mössbauer parameters", "of": {"nucleus": "99Ru"}, "method": {"name": "r²SCAN", "program": "dft", "known_error": "In our tests its isomer shifts missed 11 measured ones by 0.06 mm/s on average, of a range of 1.9."}, "notes": ["The parameters are for atoms at rest. Velocities are for the γ ray of 89.4 keV. The coupling is eQVzz, for the excited level's tabulated quadrupole moment Q of +231 mb (Stone, IAEA, INDC(NDS)-0833, 2021). A site's number counts its element's sites in the structure's order.", "The hyperfine field rests on the calculated magnetic order, leaves out its orbital and dipolar parts, which can be as large, and isn't given as a value. In our tests on two oxides, with parallel spins, it was 0.9 and 2.9 times the measured one.", "The isomer shift is against Ru metal, from the density at the nucleus by a straight line that is fitted to the measured shifts of 11 sites. Four of those are complex ions, which we calculated in salts of our own choice. We haven't compared this nucleus's calculated couplings with measured ones.", "The gradients are those of the magnetic state, whose order, uneven filling of the orbitals or slight distortion can give a site a gradient or an asymmetry that the structure's symmetry forbids."], "caution": "The crystal's structure or ground state is in some doubt; see the notes after the results.", "structure": {"cell": {"a": 3.166, "c": 9.542}, "sites": [["Sc", "1a", 0, 0, 0], ["Nb", "2g", 0, 0, 0.3336], ["Ru", "1d", 0.5, 0.5, 0.5], ["Ru", "2h", 0.5, 0.5, 0.1752]], "relaxed_in": "r²SCAN", "starting_structure": "a calculated one from the Alexandria database"}, "values": {"sites": {"Ru1": {"isomer_shift_mm_per_s": 0.02, "quadrupole_coupling_mm_per_s": -0.31, "Vzz_1e21_V_per_m2": -3.99, "asymmetry": 0, "Vzz_axis": "along c", "contact_hyperfine_field_T": null}, "Ru2": {"isomer_shift_mm_per_s": -0.03, "quadrupole_coupling_mm_per_s": 0.11, "Vzz_1e21_V_per_m2": 1.47, "asymmetry": 0, "Vzz_axis": "along c", "contact_hyperfine_field_T": null}}, "mean_isomer_shift_mm_per_s": -0.01}, "ground_state": {"method": "r²SCAN", "program": "dft", "energy_above_hull_meV_per_atom": 30, "magnetic_order": "ferromagnetic", "kind_of_order_is_decided_in_this_method": false}, "notes_on_the_results": {"notes": ["At Ru1 the calculation gives a contact hyperfine field of −0.8 T, counted as positive along the crystal's net spin moment.", "At Ru2 the calculation gives a contact hyperfine field of −0.1 T, counted as positive along the crystal's net spin moment.", "By Löwdin's projections, Ru1's d orbitals hold 7.32 electrons, and dxy + dx²−y² − (dxz + dyz)/2 − dz² is −0.02, with z along the axis of Vzz; Ru2's d orbitals hold 7.40 electrons, and dxy + dx²−y² − (dxz + dyz)/2 − dz² is −0.01, with z along the axis of Vzz. These counts move charge from anions to cations, so they compare only between sites with like neighbours, and to about 0.03 electron. A positive imbalance makes Vzz more positive, but uneven p orbitals, which aren't counted, often outweigh it.", "The remaining notes are on the crystal's structure and ground state.", "The magnetic order is undecided, since the lowest states are too close to rank with confidence. DFT often gives a metal weak moments that the real one lacks, so this one's may not be real."]}, "run_times": {"this_property": ["r²SCAN single point with electric field gradients, 2 runs (6 atoms, spin-polarised): 26 s (1,960 k-points) and 42 s (3,888 k-points) on 16 vCPUs (AMD EPYC).", "r²SCAN single point (6 atoms, 968 k-points, spin-polarised): 57 s on 4 vCPUs (AMD EPYC).", "Together these used 22 vCPU-minutes."]}}